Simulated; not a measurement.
{"material": "amorphous Nb₂O₅ on 4H-SiC", "family": "amorphous insulators on GaN and silicon carbide", "design": {"channel": "4H-SiC", "host": "Nb", "guest": null, "share": 0.4, "nitrogen": 0}, "what": "one periodic stack of amorphous Nb₂O₅ and 4H-SiC(0001), with two interfaces", "formula": "Nb26C120H24O77Si120", "method": "Quenched from the melt with the learned potential PET-MAD, and partly relaxed in r²SCAN with the channel's inner planes held. The barriers use this stack's line-up, HSE06 edges for the channel, and dielectric-dependent PBE0 edges for the vibrating glass. The channel is two mirrored halves, whose backs are capped with hydrogen and face each other across a gap.", "check_against_measurements": {"summary": "Barriers for holes were compared with 18 photoemission values from three groups, mostly of simple oxides on GaN. A change of insulator within one group's values was 0.63 eV off, against 1.03 eV for predicting no change, but among the metal oxides alone it was hardly better than predicting no change. Barriers for electrons failed the same check (1.6 eV off, no better than no change), and oxynitrides, the interface's own dipole and the other properties are unchecked.", "properties": {"barrier for holes": {"bar": "missed, with an error in a change of 0.63 eV, where 0.5 was allowed and predicting no change gives 1.03", "least_change_taken_as_resolved": "0.65 eV"}}, "failed": {"barrier for electrons": "an error in a change of 1.63 eV, against a bar of 0.50 and 1.60 for predicting no change"}}, "caveats": ["The hybrid's gaps of these glasses can miss those of real films by about 2 eV either way. Silica's is 9.9 eV against a measured 8.9 (Afanas'ev and Stesmans, 2000), and MgO's barriers on GaN are 2.3 eV for holes and 0.1 for electrons, against a measured 1.2 and 2.8 (Supardan and colleagues, 2019)."], "caution": "Some of these results are doubtful; see the notes after them.", "quench_ps": 14.1, "barriers_ev": {"electrons": -0.111, "holes": 2.242}, "r2scan_gap_at_one_k_point_ev": 2.114, "largest_force_left_ev_angstrom": 0.128, "structure_from_learned_potential": {"lattice_angstrom": [[9.228, 5.328, 0.0], [-9.228, 5.328, 0.0], [0.0, 0.0, 52.399]], "sites_fractional": [["Si", 0.0041, 0.5013, 0.5229], ["Si", 0.1639, 0.8325, 0.5229], ["Si", 0.9993, 0.9977, 0.5229], ["Si", 0.1685, 0.3376, 0.5213], ["Si", 0.3341, 0.6699, 0.5227], ["Si", 0.3313, 0.1721, 0.5257], ["Si", 0.5042, 0.5044, 0.5214], ["Si", 0.6643, 0.8311, 0.5231], ["Si", 0.5025, 0.0008, 0.523], ["Si", 0.6679, 0.3315, 0.5244], ["Si", 0.8306, 0.6671, 0.5236], ["Si", 0.841, 0.1696, 0.5231], ["C", 0.1677, 0.6687, 0.5106], ["C", 0.3336, 0.0034, 0.5129], ["C", 0.166, 0.167, 0.5113], ["C", 0.3367, 0.504, 0.5105], ["C", 0.5007, 0.8346, 0.5105], ["C", 0.501, 0.3331, 0.512], ["C", 0.669, 0.6696, 0.51], ["C", 0.8326, 0.9985, 0.5116], ["C", 0.6699, 0.1675, 0.5117], ["C", 0.8338, 0.5, 0.5124], ["C", 0.9986, 0.8316, 0.5107], ["C", 0.0016, 0.3361, 0.5097], ["Si", 0.1667, 0.6669, 0.4749], ["Si", 0.3332, 0.001, 0.4758], ["Si", 0.1667, 0.1663, 0.4752], ["Si", 0.334, 0.5011, 0.4747], ["Si", 0.5001, 0.8335, 0.4748], ["Si", 0.5, 0.3326, 0.4755], ["Si", 0.6675, 0.6676, 0.4746], ["Si", 0.833, 0.9995, 0.4753], ["Si", 0.6674, 0.167, 0.4754], ["Si", 0.8332, 0.4998, 0.4756], ["Si", 0.9994, 0.8326, 0.475], ["Si", 0.9999, 0.3338, 0.4745], ["C", 0.1667, 0.5, 0.463], ["C", 0.3333, 0.8333, 0.463], ["C", 0.1667, 1.0, 0.463], ["C", 0.3333, 0.3333, 0.463], ["C", 0.5, 0.6667, 0.463], ["C", 0.5, 0.1667, 0.463], ["C", 0.6667, 0.5, 0.463], ["C", 0.8333, 0.8333, 0.463], ["C", 0.6667, 1.0, 0.463], ["C", 0.8333, 0.3333, 0.463], ["C", 0.0, 0.6667, 0.463], ["C", 0.0, 0.1667, 0.463], ["Si", 0.1667, 0.5, 0.4269], ["Si", 0.3333, 0.8333, 0.4269], ["Si", 0.1667, 1.0, 0.4269], ["Si", 0.3333, 0.3333, 0.4269], ["Si", 0.5, 0.6667, 0.4269], ["Si", 0.5, 0.1667, 0.4269], ["Si", 0.6667, 0.5, 0.4269], ["Si", 0.8333, 0.8333, 0.4269], ["Si", 0.6667, 1.0, 0.4269], ["Si", 0.8333, 0.3333, 0.4269], ["Si", 0.0, 0.6667, 0.4269], ["Si", 0.0, 0.1667, 0.4269], ["C", 0.1667, 0.6667, 0.4149], ["C", 0.3333, 0.0, 0.4149], ["C", 0.1667, 0.1667, 0.4149], ["C", 0.3333, 0.5, 0.4149], ["C", 0.5, 0.8333, 0.4149], ["C", 0.5, 0.3333, 0.4149], ["C", 0.6667, 0.6667, 0.4149], ["C", 0.8333, 0.0, 0.4149], ["C", 0.6667, 0.1667, 0.4149], ["C", 0.8333, 0.5, 0.4149], ["C", 0.0, 0.8333, 0.4149], ["C", 0.0, 0.3333, 0.4149], ["Si", 0.1667, 0.6667, 0.3788], ["Si", 0.3333, 0.0, 0.3788], ["Si", 0.1667, 0.1667, 0.3788], ["Si", 0.3333, 0.5, 0.3788], ["Si", 0.5, 0.8333, 0.3788], ["Si", 0.5, 0.3333, 0.3788], ["Si", 0.6667, 0.6667, 0.3788], ["Si", 0.8333, 0.0, 0.3788], ["Si", 0.6667, 0.1667, 0.3788], ["Si", 0.8333, 0.5, 0.3788], ["Si", 0.0, 0.8333, 0.3788], ["Si", 0.0, 0.3333, 0.3788], ["C", 1.0, 0.5, 0.3669], ["C", 0.1667, 0.8333, 0.3669], ["C", 0.0, 0.0, 0.3669], ["C", 0.1667, 0.3333, 0.3669], ["C", 0.3333, 0.6667, 0.3669], ["C", 0.3333, 0.1667, 0.3669], ["C", 0.5, 0.5, 0.3669], ["C", 0.6667, 0.8333, 0.3669], ["C", 0.5, 1.0, 0.3669], ["C", 0.6667, 0.3333, 0.3669], ["C", 0.8333, 0.6667, 0.3669], ["C", 0.8333, 0.1667, 0.3669], ["Si", 1.0, 0.5, 0.3308], ["Si", 0.1667, 0.8333, 0.3308], ["Si", 0.0, 0.0, 0.3308], ["Si", 0.1667, 0.3333, 0.3308], ["Si", 0.3333, 0.6667, 0.3308], ["Si", 0.3333, 0.1667, 0.3308], ["Si", 0.5, 0.5, 0.3308], ["Si", 0.6667, 0.8333, 0.3308], ["Si", 0.5, 1.0, 0.3308], ["Si", 0.6667, 0.3333, 0.3308], ["Si", 0.8333, 0.6667, 0.3308], ["Si", 0.8333, 0.1667, 0.3308], ["C", 0.1667, 0.6667, 0.3188], ["C", 0.3333, 0.0, 0.3188], ["C", 0.1667, 0.1667, 0.3188], ["C", 0.3333, 0.5, 0.3188], ["C", 0.5, 0.8333, 0.3188], ["C", 0.5, 0.3333, 0.3188], ["C", 0.6667, 0.6667, 0.3188], ["C", 0.8333, 0.0, 0.3188], ["C", 0.6667, 0.1667, 0.3188], ["C", 0.8333, 0.5, 0.3188], ["C", 0.0, 0.8333, 0.3188], ["C", 0.0, 0.3333, 0.3188], ["H", 0.1667, 0.6667, 0.2983], ["H", 0.3333, 0.0, 0.2983], ["H", 0.1667, 0.1667, 0.2983], ["H", 0.3333, 0.5, 0.2983], ["H", 0.5, 0.8333, 0.2983], ["H", 0.5, 0.3333, 0.2983], ["H", 0.6667, 0.6667, 0.2983], ["H", 0.8333, 0.0, 0.2983], ["H", 0.6667, 0.1667, 0.2983], ["H", 0.8333, 0.5, 0.2983], ["H", 0.0, 0.8333, 0.2983], ["H", 0.0, 0.3333, 0.2983], ["Si", 0.0005, 0.5026, 0.0001], ["Si", 0.1656, 0.8323, 0.9998], ["Si", 0.0002, 0.0015, 0.0002], ["Si", 0.1659, 0.3308, 0.9996], ["Si", 0.3356, 0.6672, 0.0005], ["Si", 0.3353, 0.1664, 1.0], ["Si", 0.5014, 0.5025, 0.0003], ["Si", 0.6667, 0.8364, 0.0003], ["Si", 0.501, 0.0025, 1.0], ["Si", 0.6662, 0.3355, 1.0], ["Si", 0.8332, 0.6665, 0.0003], ["Si", 0.8334, 0.1664, 0.0002], ["C", 0.1682, 0.6674, 0.012], ["C", 0.333, 0.999, 0.0117], ["C", 0.1684, 0.1663, 0.012], ["C", 0.3327, 0.4985, 0.0118], ["C", 0.5004, 0.8359, 0.0123], ["C", 0.4998, 0.3348, 0.0121], ["C", 0.6677, 0.6692, 0.012], ["C", 0.8337, 0.0007, 0.0124], ["C", 0.6675, 0.1689, 0.0119], ["C", 0.833, 0.5002, 0.0123], ["C", 0.9997, 0.8338, 0.0117], ["C", 0.0003, 0.3344, 0.0114], ["Si", 0.167, 0.6669, 0.048], ["Si", 0.3331, 0.9996, 0.0479], ["Si", 0.1672, 0.1667, 0.0479], ["Si", 0.333, 0.4993, 0.0479], ["Si", 0.5, 0.834, 0.0481], ["Si", 0.4998, 0.3337, 0.048], ["Si", 0.667, 0.6673, 0.048], ["Si", 0.8333, 1.0, 0.0481], ["Si", 0.6669, 0.1672, 0.0479], ["Si", 0.8331, 0.4998, 0.0481], ["Si", 0.9999, 0.8334, 0.0479], ["Si", 0.0, 0.3336, 0.0477], ["C", 0.1667, 0.5, 0.06], ["C", 0.3333, 0.8333, 0.06], ["C", 0.1667, 1.0, 0.06], ["C", 0.3333, 0.3333, 0.06], ["C", 0.5, 0.6667, 0.06], ["C", 0.5, 0.1667, 0.06], ["C", 0.6667, 0.5, 0.06], ["C", 0.8333, 0.8333, 0.06], ["C", 0.6667, 1.0, 0.06], ["C", 0.8333, 0.3333, 0.06], ["C", 0.0, 0.6667, 0.06], ["C", 0.0, 0.1667, 0.06], ["Si", 0.1667, 0.5, 0.0961], ["Si", 0.3333, 0.8333, 0.0961], ["Si", 0.1667, 1.0, 0.0961], ["Si", 0.3333, 0.3333, 0.0961], ["Si", 0.5, 0.6667, 0.0961], ["Si", 0.5, 0.1667, 0.0961], ["Si", 0.6667, 0.5, 0.0961], ["Si", 0.8333, 0.8333, 0.0961], ["Si", 0.6667, 1.0, 0.0961], ["Si", 0.8333, 0.3333, 0.0961], ["Si", 0.0, 0.6667, 0.0961], ["Si", 0.0, 0.1667, 0.0961], ["C", 0.1667, 0.6667, 0.1081], ["C", 0.3333, 0.0, 0.1081], ["C", 0.1667, 0.1667, 0.1081], ["C", 0.3333, 0.5, 0.1081], ["C", 0.5, 0.8333, 0.1081], ["C", 0.5, 0.3333, 0.1081], ["C", 0.6667, 0.6667, 0.1081], ["C", 0.8333, 0.0, 0.1081], ["C", 0.6667, 0.1667, 0.1081], ["C", 0.8333, 0.5, 0.1081], ["C", 0.0, 0.8333, 0.1081], ["C", 0.0, 0.3333, 0.1081], ["Si", 0.1667, 0.6667, 0.1442], ["Si", 0.3333, 0.0, 0.1442], ["Si", 0.1667, 0.1667, 0.1442], ["Si", 0.3333, 0.5, 0.1442], ["Si", 0.5, 0.8333, 0.1442], ["Si", 0.5, 0.3333, 0.1442], ["Si", 0.6667, 0.6667, 0.1442], ["Si", 0.8333, 0.0, 0.1442], ["Si", 0.6667, 0.1667, 0.1442], ["Si", 0.8333, 0.5, 0.1442], ["Si", 0.0, 0.8333, 0.1442], ["Si", 0.0, 0.3333, 0.1442], ["C", 1.0, 0.5, 0.1561], ["C", 0.1667, 0.8333, 0.1561], ["C", 0.0, 0.0, 0.1561], ["C", 0.1667, 0.3333, 0.1561], ["C", 0.3333, 0.6667, 0.1561], ["C", 0.3333, 0.1667, 0.1561], ["C", 0.5, 0.5, 0.1561], ["C", 0.6667, 0.8333, 0.1561], ["C", 0.5, 1.0, 0.1561], ["C", 0.6667, 0.3333, 0.1561], ["C", 0.8333, 0.6667, 0.1561], ["C", 0.8333, 0.1667, 0.1561], ["Si", 1.0, 0.5, 0.1922], ["Si", 0.1667, 0.8333, 0.1922], ["Si", 0.0, 0.0, 0.1922], ["Si", 0.1667, 0.3333, 0.1922], ["Si", 0.3333, 0.6667, 0.1922], ["Si", 0.3333, 0.1667, 0.1922], ["Si", 0.5, 0.5, 0.1922], ["Si", 0.6667, 0.8333, 0.1922], ["Si", 0.5, 1.0, 0.1922], ["Si", 0.6667, 0.3333, 0.1922], ["Si", 0.8333, 0.6667, 0.1922], ["Si", 0.8333, 0.1667, 0.1922], ["C", 0.1667, 0.6667, 0.2042], ["C", 0.3333, 0.0, 0.2042], ["C", 0.1667, 0.1667, 0.2042], ["C", 0.3333, 0.5, 0.2042], ["C", 0.5, 0.8333, 0.2042], ["C", 0.5, 0.3333, 0.2042], ["C", 0.6667, 0.6667, 0.2042], ["C", 0.8333, 0.0, 0.2042], ["C", 0.6667, 0.1667, 0.2042], ["C", 0.8333, 0.5, 0.2042], ["C", 0.0, 0.8333, 0.2042], ["C", 0.0, 0.3333, 0.2042], ["H", 0.1667, 0.6667, 0.2247], ["H", 0.3333, 0.0, 0.2247], ["H", 0.1667, 0.1667, 0.2247], ["H", 0.3333, 0.5, 0.2247], ["H", 0.5, 0.8333, 0.2247], ["H", 0.5, 0.3333, 0.2247], ["H", 0.6667, 0.6667, 0.2247], ["H", 0.8333, 0.0, 0.2247], ["H", 0.6667, 0.1667, 0.2247], ["H", 0.8333, 0.5, 0.2247], ["H", 0.0, 0.8333, 0.2247], ["H", 0.0, 0.3333, 0.2247], ["O", 0.0449, 0.5209, 0.8798], ["O", 0.1518, 0.8185, 0.9687], ["Nb", 0.2187, 0.2528, 0.8561], ["O", 0.344, 0.0411, 0.9176], ["Nb", 0.0106, 0.8579, 0.5804], ["Nb", 0.7347, 0.876, 0.6236], ["O", 0.6553, 0.842, 0.969], ["Nb", 0.4824, 0.6624, 0.9438], ["O", 0.5327, 0.3375, 0.9271], ["O", 0.8714, 0.3811, 0.6783], ["O", 0.3247, 0.6752, 0.882], ["Nb", 0.3286, 0.2331, 0.594], ["O", 0.6394, 0.6425, 0.928], ["O", 0.1683, 0.3216, 0.8251], ["O", 0.1916, 0.8595, 0.8745], ["O", 0.8745, 0.1838, 0.5535], ["O", 0.3364, 0.5249, 0.9241], ["O", 0.632, 0.1271, 0.6822], ["O", 0.3457, 0.8055, 0.5963], ["O", 0.6687, 0.3205, 0.5559], ["Nb", 0.9583, 0.834, 0.6707], ["O", 0.5173, 0.5207, 0.9689], ["O", 0.0316, 0.0409, 0.6626], ["O", 0.2721, 0.2338, 0.6302], ["O", 0.7152, 0.4952, 0.5979], ["O", 0.1883, 0.7247, 0.7062], ["O", 0.6443, 0.8143, 0.5545], ["O", 0.4002, 0.2002, 0.6776], ["O", 0.3962, 0.298, 0.855], ["Nb", 0.6812, 0.0106, 0.9433], ["O", 0.8557, 0.3064, 0.5939], ["O", 0.6373, 0.1416, 0.9279], ["Nb", 0.6829, 0.3107, 0.5926], ["O", 0.0345, 0.8278, 0.9199], ["O", 0.8322, 0.654, 0.969], ["O", 0.0244, 0.503, 0.5541], ["O", 0.4782, 0.1881, 0.5988], ["O", 0.034, 0.3262, 0.9243], ["Nb", 0.0267, 0.3216, 0.5771], ["O", 0.9995, 0.9781, 0.5538], ["O", 0.1549, 0.6408, 0.9248], ["O", 0.1439, 0.8161, 0.5543], ["O", 0.1414, 0.5034, 0.5965], ["O", 0.9366, 0.4896, 0.7337], ["O", 0.3519, 0.161, 0.9689], ["O", 0.5141, 0.9927, 0.5542], ["O", 0.0355, 0.7028, 0.5958], ["O", 0.7782, 0.7866, 0.6502], ["O", 0.8308, 0.1515, 0.969], ["O", 0.1466, 0.1283, 0.9221], ["Nb", 0.0393, 0.5892, 0.764], ["O", 0.1297, 0.7912, 0.756], ["O", 0.1543, 0.3103, 0.9686], ["Nb", 0.5209, 0.8617, 0.5782], ["O", 0.5683, 0.7173, 0.6018], ["O", 0.5252, 0.5236, 0.552], ["Nb", 0.031, 0.6687, 0.9442], ["O", 0.2064, 0.6427, 0.83], ["Nb", 0.838, 0.4797, 0.7032], ["Nb", 0.074, 0.1652, 0.6351], ["O", 0.8466, 0.5401, 0.9269], ["Nb", 0.1626, 0.479, 0.9051], ["O", 0.1164, 0.0649, 0.8721], ["Nb", 0.6808, 0.5112, 0.9433], ["Nb", 0.1906, 0.8675, 0.7219], ["O", 0.0621, 0.7959, 0.6514], ["Nb", 0.1646, 0.9759, 0.9003], ["O", 0.5143, 0.0201, 0.9685], ["O", 0.7187, 0.006, 0.6477], ["Nb", 0.0335, 0.1607, 0.9437], ["O", 0.4215, 0.5873, 0.8067], ["O", 0.6939, 0.2626, 0.6319], ["O", 0.0028, 0.5222, 0.9691], ["O", 0.9188, 0.0211, 0.6152], ["O", 0.8202, 0.7813, 0.5968], ["O", 0.9831, 0.2682, 0.6462], ["O", 0.1153, 0.24, 0.596], ["Nb", 0.1696, 0.6672, 0.5801], ["O", 0.1551, 0.0049, 0.5972], ["O", 0.8174, 0.6705, 0.5549], ["Nb", 0.5063, 0.1759, 0.6989], ["O", 0.8457, 0.0363, 0.9268], ["Nb", 0.19, 0.6867, 0.8646], ["O", 0.3244, 0.1897, 0.5566], ["O", 0.45, 0.428, 0.5944], ["Nb", 0.4794, 0.1603, 0.9425], ["O", 0.17, 0.353, 0.5519], ["O", 0.3339, 0.6868, 0.5538], ["O", 0.2022, 0.3724, 0.8804], ["O", 0.851, 0.6462, 0.6913], ["O", 0.6533, 0.3398, 0.9687], ["O", 0.5337, 0.8377, 0.9272], ["Nb", 0.6403, 0.6089, 0.5811], ["O", 0.3842, 0.0323, 0.723], ["O", 0.002, 0.0155, 0.9692], ["O", 0.0633, 0.9072, 0.7041], ["O", 0.1626, 0.5201, 0.7769], ["Nb", 0.7758, 0.203, 0.6548], ["O", 0.3539, 0.6655, 0.9696], ["Nb", 0.2394, 0.5106, 0.8097], ["O", 0.9155, 0.5572, 0.7872], ["O", 0.6545, 0.9869, 0.5999], ["O", 0.6449, 0.3641, 0.7131]]}, "structure_after_r2scan": {"lattice_angstrom": [[9.228, 5.328, 0.0], [-9.228, 5.328, 0.0], [0.0, 0.0, 52.399]], "sites_fractional": [["Si", 0.0025, 0.4991, 0.5226], ["Si", 0.1621, 0.8303, 0.5229], ["Si", 0.9978, 0.9956, 0.5228], ["Si", 0.1672, 0.3356, 0.5213], ["Si", 0.3323, 0.668, 0.5223], ["Si", 0.33, 0.1697, 0.5256], ["Si", 0.5024, 0.5022, 0.5212], ["Si", 0.6624, 0.8295, 0.5227], ["Si", 0.5011, 0.9991, 0.5226], ["Si", 0.6667, 0.3297, 0.5244], ["Si", 0.8287, 0.6647, 0.5233], ["Si", 0.8398, 0.1673, 0.5229], ["C", 0.166, 0.6669, 0.5105], ["C", 0.3321, 0.0014, 0.513], ["C", 0.1648, 0.1654, 0.5115], ["C", 0.3351, 0.5021, 0.5106], ["C", 0.4988, 0.833, 0.5103], ["C", 0.4999, 0.3314, 0.5121], ["C", 0.6672, 0.6675, 0.5099], ["C", 0.8315, 0.9967, 0.5114], ["C", 0.669, 0.166, 0.5118], ["C", 0.8325, 0.4982, 0.5123], ["C", 0.9973, 0.8299, 0.5107], ["C", 0.0006, 0.3343, 0.5097], ["Si", 0.1664, 0.6667, 0.4748], ["Si", 0.3329, 0.0005, 0.4757], ["Si", 0.1664, 0.1661, 0.4752], ["Si", 0.3337, 0.5008, 0.4747], ["Si", 0.4998, 0.8332, 0.4747], ["Si", 0.4998, 0.3322, 0.4755], ["Si", 0.6672, 0.6673, 0.4745], ["Si", 0.8328, 0.9991, 0.4752], ["Si", 0.6673, 0.1668, 0.4753], ["Si", 0.833, 0.4995, 0.4755], ["Si", 0.9991, 0.8322, 0.4749], ["Si", 0.9998, 0.3334, 0.4745], ["C", 0.1667, 0.5, 0.463], ["C", 0.3333, 0.8333, 0.463], ["C", 0.1667, 1.0, 0.463], ["C", 0.3333, 0.3333, 0.463], ["C", 0.5, 0.6667, 0.463], ["C", 0.5, 0.1667, 0.463], ["C", 0.6667, 0.5, 0.463], ["C", 0.8333, 0.8333, 0.463], ["C", 0.6667, 1.0, 0.463], ["C", 0.8333, 0.3333, 0.463], ["C", 0.0, 0.6667, 0.463], ["C", 0.0, 0.1667, 0.463], ["Si", 0.1667, 0.5, 0.4269], ["Si", 0.3333, 0.8333, 0.4269], ["Si", 0.1667, 1.0, 0.4269], ["Si", 0.3333, 0.3333, 0.4269], ["Si", 0.5, 0.6667, 0.4269], ["Si", 0.5, 0.1667, 0.4269], ["Si", 0.6667, 0.5, 0.4269], ["Si", 0.8333, 0.8333, 0.4269], ["Si", 0.6667, 1.0, 0.4269], ["Si", 0.8333, 0.3333, 0.4269], ["Si", 0.0, 0.6667, 0.4269], ["Si", 0.0, 0.1667, 0.4269], ["C", 0.1667, 0.6667, 0.4149], ["C", 0.3333, 0.0, 0.4149], ["C", 0.1667, 0.1667, 0.4149], ["C", 0.3333, 0.5, 0.4149], ["C", 0.5, 0.8333, 0.4149], ["C", 0.5, 0.3333, 0.4149], ["C", 0.6667, 0.6667, 0.4149], ["C", 0.8333, 0.0, 0.4149], ["C", 0.6667, 0.1667, 0.4149], ["C", 0.8333, 0.5, 0.4149], ["C", 0.0, 0.8333, 0.4149], ["C", 0.0, 0.3333, 0.4149], ["Si", 0.1667, 0.6667, 0.3788], ["Si", 0.3333, 0.0, 0.3788], ["Si", 0.1667, 0.1667, 0.3788], ["Si", 0.3333, 0.5, 0.3788], ["Si", 0.5, 0.8333, 0.3788], ["Si", 0.5, 0.3333, 0.3788], ["Si", 0.6667, 0.6667, 0.3788], ["Si", 0.8333, 0.0, 0.3788], ["Si", 0.6667, 0.1667, 0.3788], ["Si", 0.8333, 0.5, 0.3788], ["Si", 0.0, 0.8333, 0.3788], ["Si", 0.0, 0.3333, 0.3788], ["C", 1.0, 0.5, 0.3669], ["C", 0.1667, 0.8333, 0.3669], ["C", 0.0, 0.0, 0.3669], ["C", 0.1667, 0.3333, 0.3669], ["C", 0.3333, 0.6667, 0.3669], ["C", 0.3333, 0.1667, 0.3669], ["C", 0.5, 0.5, 0.3669], ["C", 0.6667, 0.8333, 0.3669], ["C", 0.5, 1.0, 0.3669], ["C", 0.6667, 0.3333, 0.3669], ["C", 0.8333, 0.6667, 0.3669], ["C", 0.8333, 0.1667, 0.3669], ["Si", 1.0, 0.5, 0.3308], ["Si", 0.1667, 0.8333, 0.3308], ["Si", 0.0, 0.0, 0.3308], ["Si", 0.1667, 0.3333, 0.3308], ["Si", 0.3333, 0.6667, 0.3308], ["Si", 0.3333, 0.1667, 0.3308], ["Si", 0.5, 0.5, 0.3308], ["Si", 0.6667, 0.8333, 0.3308], ["Si", 0.5, 1.0, 0.3308], ["Si", 0.6667, 0.3333, 0.3308], ["Si", 0.8333, 0.6667, 0.3308], ["Si", 0.8333, 0.1667, 0.3308], ["C", 0.1667, 0.6667, 0.3188], ["C", 0.3333, 0.0, 0.3188], ["C", 0.1667, 0.1667, 0.3188], ["C", 0.3333, 0.5, 0.3188], ["C", 0.5, 0.8333, 0.3188], ["C", 0.5, 0.3333, 0.3188], ["C", 0.6667, 0.6667, 0.3188], ["C", 0.8333, 0.0, 0.3188], ["C", 0.6667, 0.1667, 0.3188], ["C", 0.8333, 0.5, 0.3188], ["C", 0.0, 0.8333, 0.3188], ["C", 0.0, 0.3333, 0.3188], ["H", 0.1667, 0.6667, 0.2983], ["H", 0.3333, 0.0, 0.2983], ["H", 0.1667, 0.1667, 0.2983], ["H", 0.3333, 0.5, 0.2983], ["H", 0.5, 0.8333, 0.2983], ["H", 0.5, 0.3333, 0.2983], ["H", 0.6667, 0.6667, 0.2983], ["H", 0.8333, 0.0, 0.2983], ["H", 0.6667, 0.1667, 0.2983], ["H", 0.8333, 0.5, 0.2983], ["H", 0.0, 0.8333, 0.2983], ["H", 0.0, 0.3333, 0.2983], ["Si", 0.9997, 0.5014, 0.0002], ["Si", 0.165, 0.8317, 0.9999], ["Si", 0.9994, 0.0007, 0.0003], ["Si", 0.1654, 0.3305, 0.9997], ["Si", 0.3349, 0.6667, 0.0006], ["Si", 0.3344, 0.1659, 0.0002], ["Si", 0.5008, 0.5021, 0.0003], ["Si", 0.6661, 0.8358, 0.0003], ["Si", 0.5003, 0.002, 0.0], ["Si", 0.6654, 0.3349, 1.0], ["Si", 0.8329, 0.666, 0.0003], ["Si", 0.8329, 0.1658, 0.0002], ["C", 0.1677, 0.6668, 0.0119], ["C", 0.3323, 0.9984, 0.0117], ["C", 0.1678, 0.1659, 0.012], ["C", 0.3323, 0.4982, 0.0117], ["C", 0.4998, 0.8354, 0.0122], ["C", 0.4993, 0.3345, 0.012], ["C", 0.6674, 0.6689, 0.0119], ["C", 0.8331, 0.0001, 0.0124], ["C", 0.6671, 0.1685, 0.0117], ["C", 0.8325, 0.4996, 0.0122], ["C", 0.9992, 0.8334, 0.0117], ["C", 0.9997, 0.3338, 0.0114], ["Si", 0.167, 0.6667, 0.048], ["Si", 0.3329, 0.9992, 0.0479], ["Si", 0.1671, 0.1665, 0.048], ["Si", 0.3329, 0.4991, 0.0479], ["Si", 0.4999, 0.834, 0.0481], ["Si", 0.4997, 0.3336, 0.048], ["Si", 0.667, 0.6673, 0.048], ["Si", 0.833, 0.9997, 0.0481], ["Si", 0.6669, 0.1672, 0.0479], ["Si", 0.8329, 0.4995, 0.0481], ["Si", 0.9997, 0.8333, 0.0479], ["Si", 0.9998, 0.3334, 0.0478], ["C", 0.1667, 0.5, 0.06], ["C", 0.3333, 0.8333, 0.06], ["C", 0.1667, 1.0, 0.06], ["C", 0.3333, 0.3333, 0.06], ["C", 0.5, 0.6667, 0.06], ["C", 0.5, 0.1667, 0.06], ["C", 0.6667, 0.5, 0.06], ["C", 0.8333, 0.8333, 0.06], ["C", 0.6667, 1.0, 0.06], ["C", 0.8333, 0.3333, 0.06], ["C", 0.0, 0.6667, 0.06], ["C", 0.0, 0.1667, 0.06], ["Si", 0.1667, 0.5, 0.0961], ["Si", 0.3333, 0.8333, 0.0961], ["Si", 0.1667, 1.0, 0.0961], ["Si", 0.3333, 0.3333, 0.0961], ["Si", 0.5, 0.6667, 0.0961], ["Si", 0.5, 0.1667, 0.0961], ["Si", 0.6667, 0.5, 0.0961], ["Si", 0.8333, 0.8333, 0.0961], ["Si", 0.6667, 1.0, 0.0961], ["Si", 0.8333, 0.3333, 0.0961], ["Si", 0.0, 0.6667, 0.0961], ["Si", 0.0, 0.1667, 0.0961], ["C", 0.1667, 0.6667, 0.1081], ["C", 0.3333, 0.0, 0.1081], ["C", 0.1667, 0.1667, 0.1081], ["C", 0.3333, 0.5, 0.1081], ["C", 0.5, 0.8333, 0.1081], ["C", 0.5, 0.3333, 0.1081], ["C", 0.6667, 0.6667, 0.1081], ["C", 0.8333, 0.0, 0.1081], ["C", 0.6667, 0.1667, 0.1081], ["C", 0.8333, 0.5, 0.1081], ["C", 0.0, 0.8333, 0.1081], ["C", 0.0, 0.3333, 0.1081], ["Si", 0.1667, 0.6667, 0.1442], ["Si", 0.3333, 0.0, 0.1442], ["Si", 0.1667, 0.1667, 0.1442], ["Si", 0.3333, 0.5, 0.1442], ["Si", 0.5, 0.8333, 0.1442], ["Si", 0.5, 0.3333, 0.1442], ["Si", 0.6667, 0.6667, 0.1442], ["Si", 0.8333, 0.0, 0.1442], ["Si", 0.6667, 0.1667, 0.1442], ["Si", 0.8333, 0.5, 0.1442], ["Si", 0.0, 0.8333, 0.1442], ["Si", 0.0, 0.3333, 0.1442], ["C", 1.0, 0.5, 0.1561], ["C", 0.1667, 0.8333, 0.1561], ["C", 0.0, 0.0, 0.1561], ["C", 0.1667, 0.3333, 0.1561], ["C", 0.3333, 0.6667, 0.1561], ["C", 0.3333, 0.1667, 0.1561], ["C", 0.5, 0.5, 0.1561], ["C", 0.6667, 0.8333, 0.1561], ["C", 0.5, 1.0, 0.1561], ["C", 0.6667, 0.3333, 0.1561], ["C", 0.8333, 0.6667, 0.1561], ["C", 0.8333, 0.1667, 0.1561], ["Si", 1.0, 0.5, 0.1922], ["Si", 0.1667, 0.8333, 0.1922], ["Si", 0.0, 0.0, 0.1922], ["Si", 0.1667, 0.3333, 0.1922], ["Si", 0.3333, 0.6667, 0.1922], ["Si", 0.3333, 0.1667, 0.1922], ["Si", 0.5, 0.5, 0.1922], ["Si", 0.6667, 0.8333, 0.1922], ["Si", 0.5, 1.0, 0.1922], ["Si", 0.6667, 0.3333, 0.1922], ["Si", 0.8333, 0.6667, 0.1922], ["Si", 0.8333, 0.1667, 0.1922], ["C", 0.1667, 0.6667, 0.2042], ["C", 0.3333, 0.0, 0.2042], ["C", 0.1667, 0.1667, 0.2042], ["C", 0.3333, 0.5, 0.2042], ["C", 0.5, 0.8333, 0.2042], ["C", 0.5, 0.3333, 0.2042], ["C", 0.6667, 0.6667, 0.2042], ["C", 0.8333, 0.0, 0.2042], ["C", 0.6667, 0.1667, 0.2042], ["C", 0.8333, 0.5, 0.2042], ["C", 0.0, 0.8333, 0.2042], ["C", 0.0, 0.3333, 0.2042], ["H", 0.1667, 0.6667, 0.2247], ["H", 0.3333, 0.0, 0.2247], ["H", 0.1667, 0.1667, 0.2247], ["H", 0.3333, 0.5, 0.2247], ["H", 0.5, 0.8333, 0.2247], ["H", 0.5, 0.3333, 0.2247], ["H", 0.6667, 0.6667, 0.2247], ["H", 0.8333, 0.0, 0.2247], ["H", 0.6667, 0.1667, 0.2247], ["H", 0.8333, 0.5, 0.2247], ["H", 0.0, 0.8333, 0.2247], ["H", 0.0, 0.3333, 0.2247], ["O", 0.0438, 0.5217, 0.88], ["O", 0.1513, 0.8169, 0.9687], ["Nb", 0.187, 0.2374, 0.8558], ["O", 0.34, 0.0411, 0.9186], ["Nb", 0.004, 0.8507, 0.5799], ["Nb", 0.7214, 0.8697, 0.622], ["O", 0.6551, 0.8415, 0.9689], ["Nb", 0.4824, 0.6629, 0.9442], ["O", 0.5296, 0.3373, 0.9271], ["O", 0.8495, 0.344, 0.6834], ["O", 0.3244, 0.6771, 0.8819], ["Nb", 0.3255, 0.2244, 0.5941], ["O", 0.6397, 0.6434, 0.9281], ["O", 0.1211, 0.3027, 0.8264], ["O", 0.1896, 0.8605, 0.8757], ["O", 0.8742, 0.1784, 0.5533], ["O", 0.3369, 0.5267, 0.9239], ["O", 0.6064, 0.0926, 0.6792], ["O", 0.3367, 0.7982, 0.5957], ["O", 0.6664, 0.3175, 0.5561], ["Nb", 0.9067, 0.7829, 0.6686], ["O", 0.5159, 0.5197, 0.9688], ["O", 0.0147, 0.9931, 0.6582], ["O", 0.2655, 0.221, 0.6302], ["O", 0.7113, 0.4895, 0.5981], ["O", 0.0466, 0.6199, 0.7077], ["O", 0.6398, 0.8122, 0.554], ["O", 0.3747, 0.157, 0.6739], ["O", 0.36, 0.2759, 0.8502], ["Nb", 0.68, 0.0107, 0.9433], ["O", 0.8532, 0.2999, 0.5933], ["O", 0.6365, 0.1421, 0.9279], ["Nb", 0.6811, 0.305, 0.5925], ["O", 0.0306, 0.8261, 0.9209], ["O", 0.8324, 0.6533, 0.9689], ["O", 0.022, 0.499, 0.5539], ["O", 0.4781, 0.1814, 0.5992], ["O", 0.0337, 0.3277, 0.9246], ["Nb", 0.0252, 0.3128, 0.5772], ["O", 0.9965, 0.9741, 0.5538], ["O", 0.1517, 0.6401, 0.9249], ["O", 0.1403, 0.8122, 0.5543], ["O", 0.1383, 0.4956, 0.5963], ["O", 0.8358, 0.4628, 0.7421], ["O", 0.3503, 0.161, 0.969], ["O", 0.5105, 0.9898, 0.554], ["O", 0.0261, 0.6934, 0.5952], ["O", 0.7434, 0.755, 0.6474], ["O", 0.831, 0.1516, 0.9689], ["O", 0.1453, 0.1304, 0.9228], ["Nb", 0.9675, 0.5749, 0.7682], ["O", 0.0841, 0.7694, 0.7542], ["O", 0.1543, 0.3105, 0.9687], ["Nb", 0.5103, 0.8532, 0.5771], ["O", 0.5577, 0.7068, 0.5999], ["O", 0.5206, 0.5183, 0.5522], ["Nb", 0.028, 0.6656, 0.945], ["O", 0.1958, 0.6356, 0.8304], ["Nb", 0.8073, 0.454, 0.7055], ["Nb", 0.0656, 0.139, 0.6344], ["O", 0.8438, 0.5364, 0.927], ["Nb", 0.1616, 0.4786, 0.9053], ["O", 0.0974, 0.0551, 0.8738], ["Nb", 0.6792, 0.5101, 0.9433], ["Nb", 0.1252, 0.804, 0.7188], ["O", 0.0054, 0.7264, 0.6519], ["Nb", 0.1583, 0.9738, 0.9013], ["O", 0.5124, 0.0187, 0.9684], ["O", 0.7139, 0.9918, 0.6478], ["Nb", 0.0307, 0.1603, 0.9445], ["O", 0.3559, 0.5411, 0.7982], ["O", 0.7044, 0.2586, 0.6322], ["O", 0.0011, 0.5183, 0.9691], ["O", 0.903, 0.0153, 0.6128], ["O", 0.8136, 0.7743, 0.5961], ["O", 0.9779, 0.2414, 0.6479], ["O", 0.1128, 0.2293, 0.596], ["Nb", 0.1609, 0.6577, 0.5798], ["O", 0.1425, 0.9957, 0.5984], ["O", 0.8144, 0.6664, 0.5547], ["Nb", 0.4694, 0.1211, 0.6959], ["O", 0.8435, 0.0358, 0.9267], ["Nb", 0.1878, 0.6883, 0.8651], ["O", 0.3219, 0.1831, 0.5568], ["O", 0.4458, 0.4181, 0.5948], ["Nb", 0.4782, 0.1606, 0.9431], ["O", 0.1689, 0.3501, 0.552], ["O", 0.3303, 0.6829, 0.5537], ["O", 0.1986, 0.3718, 0.8802], ["O", 0.7885, 0.5979, 0.69], ["O", 0.6527, 0.3389, 0.9685], ["O", 0.5316, 0.8375, 0.9273], ["Nb", 0.6369, 0.6015, 0.5809], ["O", 0.3244, 0.9431, 0.7135], ["O", 0.0002, 0.0134, 0.9692], ["O", 0.0106, 0.863, 0.7031], ["O", 0.0747, 0.4863, 0.78], ["Nb", 0.774, 0.191, 0.656], ["O", 0.3527, 0.6652, 0.9696], ["Nb", 0.1852, 0.4838, 0.809], ["O", 0.8738, 0.5861, 0.7936], ["O", 0.6399, 0.9762, 0.6002], ["O", 0.6105, 0.3074, 0.7103]]}, "definitions": "The barrier for holes is the channel's valence edge less the insulator's, and that for electrons is the insulator's conduction edge less the channel's. By our own rule, the glass's valence edge passes over one filled level for every 20 anions, which in oxides usually puts it 0.2 to 0.7 eV under the highest, and with nitrogen can put it further. Its conduction edge passes over up to as many empty levels that are spread over fewer than ten atoms.", "notes_on_the_results": {"known_limit": "Against 12 measured cases on GaN and SiC, ten of this method's conduction edges were within about 0.8 eV, as often high as low. MgO's was about 3 eV too low, and that of an oxide of Al and Ti 1.5 eV too high. So a change in the barrier for electrons between insulators was no better than predicting none. "}, "run_times": ["r²SCAN and HSE06 on the channel's crystal (8 atoms): 8 s on 16 vCPUs (Intel Xeon).", "melt, quench and vibrations of the glass with PET-MAD, 6 runs (98 atoms): 1,696 to 1,790 s each on 4 vCPUs (Intel Xeon).", "r²SCAN relaxation of the glass in the DFT code, 6 runs (98 atoms): 217 to 749 s each on 16 vCPUs (AMD EPYC, Intel Xeon).", "levels of the glass in the DFT code, once with HSE06 and twice with dielectric-dependent PBE0, 6 runs (98 atoms): 242 to 459 s each on 16 vCPUs (AMD EPYC).", "melt and quench of the insulator on the channel with PET-MAD, 10 runs (271 atoms): 663 to 1,273 s each on 16 vCPUs (AMD EPYC, Intel Xeon).", "r²SCAN relaxation of the stack in the DFT code, 10 runs (367 atoms): 228 to 812 s each on 16 vCPUs (AMD EPYC)."]}